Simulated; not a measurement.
{"formula": "Bi4Ge3O12", "space_group": "I-43d", "property": "Seebeck coefficient against doping and temperature", "of": {"carriers": "holes"}, "method": {"name": "Boltzmann equation at a constant relaxation time, on HSE06's bands with spin–orbit coupling, as our own script fitted them to its levels and r²SCAN's", "program": "The DFT code and BoltzTraP2 26.3.1"}, "notes": ["BoltzTraP2 interpolated the bands from 38 k-points that symmetry leaves distinct, and misses further points near the edges by about 3 meV.", "Each mass is that of one parabolic band with as many holes and the same conductivity or Seebeck coefficient.", "While one sign of carrier conducts, the coefficient depends on how the relaxation time changes with energy, and not on its length. The second set of values has scattering in proportion to the density of states, which in doped crystals missed measurements by more, nearly always falling short, and sometimes had the wrong sign.", "The highest power factor is sought among the dopings of 10¹⁷ to 10²¹ per cm³ that give the coefficient the carriers' own sign, and leave the Fermi level within 0.5 eV of the gap.", "Doping only moves the Fermi level in the static crystal's bands, which is crude at 10²¹ per cm³. Phonon drag and polarons are left out, and whether the crystal can be so doped or so heated isn't calculated.", "The remaining notes are on the crystal's structure and ground state.", "With spin–orbit coupling a gap in r²SCAN is usually too narrow, so it needn't be nearer the real one than the gap without."], "caution": "Some of these results are doubtful; see the notes after them.", "structure": {"cell": {"a": 10.543}, "sites": [["Bi", "16c", 0.0865, 0.0865, 0.0865], ["Ge", "12a", 0.375, 0, 0.25], ["O", "48e", 0.0383, 0.1237, 0.6804]], "relaxed_in": "r²SCAN", "starting_structure": "a measured one from the Crystallography Open Database"}, "values": {"net_doping_per_cm3": [1e+18, 1e+19, 1e+20, 1e+21], "seebeck_coefficient_microvolt_per_K": {"300 K": [644, 446, 252, 86], "600 K": [722, 524, 326, 134], "900 K": [760, 562, 364, 167]}, "seebeck_coefficient_with_scattering_by_density_of_states_microvolt_per_K": {"300 K": [583, 385, 191, 23], "600 K": [670, 472, 275, 88], "900 K": [722, 524, 326, 135]}, "conductivity_over_relaxation_time_1e18_per_ohm_m_s": {"300 K": [0.011, 0.11, 1.0, 7.5], "600 K": [0.0064, 0.064, 0.62, 4.9], "900 K": [0.0043, 0.043, 0.42, 3.6]}, "fermi_level_below_the_valence_band_top_eV": {"300 K": [-0.13, -0.07, -0.01, 0.08], "600 K": [-0.33, -0.21, -0.09, 0.04], "900 K": [-0.56, -0.38, -0.2, 0.0]}, "conductivity_mass_in_electron_masses": {"300 K": [2.7, 2.7, 2.8, 3.8], "600 K": [4.4, 4.4, 4.5, 5.7], "900 K": [6.5, 6.5, 6.6, 7.9]}, "seebeck_mass_in_electron_masses": {"300 K": [3.2, 3.2, 3.2, 3.0], "600 K": [2.9, 2.9, 2.9, 2.6], "900 K": [2.6, 2.6, 2.6, 2.4]}, "highest_power_factor_over_relaxation_time_1e10_W_per_m_K2_s": {"300 K": 7.9, "600 K": 10, "900 K": 10}, "doping_at_that_power_factor_per_cm3": {"300 K": 3e+20, "600 K": 5e+20, "900 K": 7e+20}, "seebeck_coefficient_at_that_power_factor_microvolt_per_K": {"300 K": 165, "600 K": 191, "900 K": 196}, "gap_of_these_bands_eV": 4.47}, "ground_state": {"method": "r²SCAN", "program": "dft", "energy_above_hull_meV_per_atom": 0, "magnetic_order": "none"}, "notes_on_the_results": {"notes": ["The bands are r²SCAN's, corrected by a fit to HSE06's own levels at 33 k-points. Near the edges the fit misses a point that is left out of it by about 1 meV, on average.", "The bands have a gap of 4.47 eV, against a gap of 3.72 eV in r²SCAN with spin–orbit coupling.", "Within 0.3 eV of their top, the valence bands have maxima at H (one valley, shared by 2 bands), at Γ (one valley, 0.14 eV lower) and at Γ (one valley, 0.19 eV lower). Valleys with a barrier of under 15 meV between them count as one.", "The remaining notes are on the crystal's structure and ground state.", "The ground state's band edges weren't searched for again with spin–orbit coupling, so its gap with that may be too wide.", "Without spin–orbit coupling, a wide gap in r²SCAN of an oxide of Bi is typically within about 10% of the measured edge of absorption."], "on_the_method": {"known_error": "In our only tests with gaps over 1 eV in r²SCAN, on three oxides and TiCoSb, whose gaps reach 2.2 eV, it fell short of all 14 measured coefficients, typically by a third."}}, "run_times": {"this_property": ["r²SCAN+SOC single point with band energies, 7 runs (38 atoms, 3×3×3 k-mesh): from 32 s (bands at 3 k-points) to 1.7 min (bands at 24 k-points) on 16 vCPUs (AMD EPYC), summing to 7.2 min.", "Gaussian-process model of a hybrid's correction to the bands, 3 runs: 1 to 2 s each on 4 vCPUs (AMD EPYC), summing to 5 s.", "HSE06+SOC single point with band energies, 5 runs (38 atoms, 2×2×2 k-mesh, bands at 6 k-points, light settings): 7.8 to 9.2 min each on 32 vCPUs (AMD EPYC), summing to 42 min.", "BoltzTraP2, band interpolation and Boltzmann transport (38 atoms, 52 bands, 38 irreducible k-points): 7 s on 4 vCPUs (AMD EPYC).", "BoltzTraP2, band interpolation and search for valleys (38 atoms, 52 bands, 38 irreducible k-points): 2 s on 4 vCPUs (AMD EPYC).", "Together these used 24 vCPU-hours."]}}